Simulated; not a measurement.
{"formula": "Pd8In2S", "space_group": "P4/mmm", "property": "Bader charges", "method": {"name": "r²SCAN, with Bader's analysis of the density", "program": "our DFT code", "known_error": "In our tests on over 100 crystals, our DFT code's and VASP's mean charges of an element differed by 0.01 e in the median, and by about 0.3 e at most, in perchlorates, where our DFT code's match a calculation with all the electrons."}, "notes": ["Sites are numbered by element in the order of the structure's list, and are given only where an element's atoms differ by 0.05 e or more.", "A Bader charge is not an oxidation state: in a salt it's usually smaller, and in an alloy it also counts how the atoms share the space.", "Our own script averages the atoms' charges, and gives any maximum of the density on a bond between two like atoms of a non-metal or metalloid to those atoms.", "Electrons between the atoms, as in an electride, count as an atom's unless the density has a maximum there."], "values": {"mean_charges_e": {"Pd": -0.16, "In": 0.86, "S": -0.41}, "charges_of_unlike_sites_e": {"Pd1": -0.31, "Pd2": -0.29, "Pd3": -0.03}, "mean_basin_volumes_Å3": {"Pd": 16.4, "In": 14.6, "S": 14.0}}, "structure": {"cell": {"a": 3.987, "c": 10.949}, "sites": [["Pd", "2e", 0, 0.5, 0.5], ["Pd", "2g", 0, 0, 0.3158], ["Pd", "4i", 0, 0.5, 0.1322], ["In", "2h", 0.5, 0.5, 0.3194], ["S", "1a", 0, 0, 0]], "relaxed_in": "r²SCAN", "starting_structure": "a calculated one, made by putting other elements into a structure from the Materials Project or the Crystallography Open Database and relaxing it with the learned potential PET-OMat"}, "ground_state": {"method": "r²SCAN", "program": "our DFT code", "energy_above_hull_meV_per_atom": 5, "magnetic_order": "none"}, "run_times": {"this_property": ["Our DFT code, r²SCAN single point with Bader charges (11 atoms, 486 k-points): 30 s on 4 vCPUs (AMD EPYC)."]}}